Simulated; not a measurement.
{"formula": "V5B2P", "space_group": "I4/mcm", "property": "relaxed structure and formation energy", "method": {"name": "r²SCAN", "program": "dft", "known_error": "On alloys and other crystals with few anions or none in our tests, it missed measured formation enthalpies by 0.05 eV per atom and volumes by 1.5% on average. Its competing phases and elements may have used any of our builds. Put on one zero, their energies agreed within 0.13 meV per atom in nine of ten, but about one magnetic run in fifty ended in another state."}, "notes": ["A learned potential took the relaxation's first steps, and DFT finished it. No distortion of lower symmetry was looked for, except any that an order of spins or orbitals brings, so the crystal may be unstable against one.", "The hull is built from a list of measured and predicted phases of these elements, in the same method. Most of those were relaxed by a learned potential and then loosely by DFT, which in a few left the potential's cell as it was.", "In our tests the cohesive energies of 22 transition metals missed by 0.4 eV per atom on average, and a compound carries its elements' errors in proportion.", "The states at the Fermi level are averaged over about 0.1 eV.", "A label such as V1 counts that element's sites, in the structure's order.", "Our list of phases has no other structure of this formula, so none was compared."], "structure": {"cell": {"a": 5.706, "c": 10.553}, "sites": [["V", "4c", 0, 0, 0], ["V", "16l", 0.1694, 0.6694, 0.14], ["B", "8h", 0.3849, 0.8849, 0], ["P", "4a", 0, 0, 0.25]], "relaxed_in": "r²SCAN", "before_relaxation": {"source": "a calculated one from the Alexandria database", "space_group": "I4/mcm", "cell": {"a": 5.729, "c": 10.598}, "sites": [["V", "4c", 0, 0, 0], ["V", "16l", 0.1694, 0.6694, 0.1399], ["B", "8h", 0.3851, 0.8851, 0], ["P", "4a", 0, 0, 0.25]]}}, "values": {"formation_energy_eV_per_atom": -0.932, "energy_above_hull_meV_per_atom": 0, "cohesive_energy_eV_per_atom": 5.82, "band_gap_eV": 0.0, "states_at_fermi_level_per_eV_per_atom": 0.26, "unenhanced_sommerfeld_coefficient_mJ_per_K2_per_mol_of_atoms": 0.61, "density_g_per_cm3": 5.94, "volume_Å3_per_atom": 10.74, "magnetic_order": "none", "dimensions_of_bonding": 3, "is_polar": false, "nearest_neighbours_Å": {"B–B": 1.86, "V–B": 2.22, "V–P": 2.42}, "neighbours": {"V1": "4 B at 2.29 Å, 8 V at 2.58 Å and 2 P at 2.64 Å [VB₄P₂ octahedron]", "V2": "3 B (2 at 2.22 and 1 at 2.28 Å), 2 P at 2.42 Å and 11 V at 2.58 to 3.02 Å", "B": "1 B at 1.86 Å and 8 V (4 at 2.22, 2 at 2.28 and 2 at 2.29 Å)", "P": "10 V (8 at 2.42 and 2 at 2.64 Å)"}, "lowest_mixture_of_other_formulas": [{"formula": "VB", "space_group": "Cmcm", "share_of_atoms": 0.5, "formation_energy_eV_per_atom": -0.917, "structure_is_from": "the Materials Project"}, {"formula": "V3P", "space_group": "P4_2/n", "share_of_atoms": 0.5, "formation_energy_eV_per_atom": -0.735, "structure_is_from": "the Materials Project"}], "energy_above_that_mixture_meV_per_atom": -106}, "notes_on_the_results": {"notes": ["The formation energy is relative to bcc V, α-rhombohedral B and black P (measured enthalpies usually start from red P or else from white P, which lies higher).", "The relaxed crystal is itself among the listed phases, one built by analogy with a form of Cr₅B₂P.", "No lower state came from starting with parallel or opposed spins.", "Its electrons could fill whole bands, but these overlap the next by at least 0.71 eV."]}, "run_times": {"relaxation_and_ground_state": ["The learned potential PET-OMat, first guess at the structure, which DFT may not use (16 atoms): 11 s on 4 vCPUs (AMD EPYC).", "r²SCAN single point, 6 runs (16 atoms): from 9 s (200 k-points, light settings) to 19 s (200 k-points, spin-polarised, light settings) on 4 vCPUs (AMD EPYC), summing to 93 s.", "r²SCAN single point, 5 runs (spin-polarised, light settings): from 8 s to 21 s (both of those: 16 atoms, 200 k-points) on 16 vCPUs (AMD EPYC), summing to 63 s.", "r²SCAN relaxation (16 atoms, 245 k-points, 6 steps): 12 s on 16 vCPUs (AMD EPYC).", "r²SCAN single point with band energies, 2 runs (16 atoms, 245 k-points): 10 s (bands at 114 k-points) and 27 s (bands at 393 k-points) on 16 vCPUs (AMD EPYC).", "r²SCAN single point with band energies, 2 runs (16 atoms, 245 k-points): 20 s (bands at 12 k-points) and 21 s (bands at 27 k-points) on 4 vCPUs (AMD EPYC).", "Together these used 40 vCPU-minutes."]}}